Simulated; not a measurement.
{"material": "amorphous Ti₅₀Cu₅₀", "nominal_atomic_percent": {"Cu": 50, "Ti": 50}, "how_its_cells_were_made": "The learned potential PET-MAD-S 1.6 cooled 6 melts of about 100 atoms (starting temperature 1300 to 1700 K) at 10 to 14 K/ps, with its pressure corrected to DFT's, to 45% of their starting temperature, and then to 300 K in a few ps. VASP, in r²SCAN at one k-point, without spin, then relaxed each glass's atoms and volume at 0 K. So fast a quench leaves more disorder than a real glass has, and the composition may really crystallise or unmix.", "cell": "Number 5 of 5. One cell's values scatter about the glass's.", "atoms_in_the_cell": {"Cu": 50, "Ti": 50}, "structure": {"method": "A learned potential's quench, relaxed in r²SCAN by VASP.", "cubic_cell_side_angstrom": 11.286, "positions_angstrom": {"Cu": [[6.68, 6.99, 1.24], [5.9, 9.13, 4.94], [6.13, 3.9, 9.31], [7.42, 8.91, 2.96], [10.68, 10.62, 10.56], [0.92, 7.07, 4.68], [2.35, 8.34, 0.94], [2.29, 5.0, 7.89], [10.98, 3.11, 8.35], [6.17, 0.69, 0.8], [0.33, 6.78, 2.34], [1.15, 9.02, 3.09], [1.29, 7.06, 7.07], [4.47, 7.43, 0.46], [1.3, 4.87, 3.59], [6.92, 3.39, 6.82], [9.51, 0.95, 4.27], [4.88, 5.87, 2.66], [3.87, 1.3, 1.67], [7.16, 1.58, 9.09], [4.01, 8.73, 9.63], [8.46, 3.82, 8.57], [5.51, 6.84, 5.59], [7.19, 2.94, 0.05], [4.7, 6.32, 9.6], [5.95, 10.69, 9.86], [10.53, 11.17, 1.83], [2.44, 0.83, 10.63], [2.66, 3.05, 0.39], [0.44, 0.03, 4.12], [2.7, 7.08, 3.02], [2.31, 9.23, 7.82], [10.62, 3.26, 4.01], [9.72, 1.19, 9.0], [3.67, 4.17, 9.72], [1.54, 10.73, 1.16], [9.66, 3.92, 6.4], [6.49, 1.54, 5.06], [6.43, 9.56, 0.88], [8.05, 0.01, 2.42], [4.73, 11.02, 5.79], [10.31, 7.35, 6.27], [7.76, 5.44, 10.79], [8.82, 9.55, 0.8], [3.64, 7.15, 7.48], [1.6, 2.56, 4.56], [1.76, 9.74, 10.2], [7.78, 10.72, 4.81], [7.02, 6.1, 8.64], [3.14, 3.48, 6.07]], "Ti": [[9.77, 10.4, 6.63], [8.6, 1.54, 6.76], [7.21, 6.19, 3.71], [8.3, 4.58, 1.88], [3.45, 3.84, 2.7], [4.96, 2.01, 7.34], [9.1, 7.14, 1.76], [5.3, 4.74, 0.44], [2.96, 10.62, 3.42], [2.46, 5.73, 0.82], [9.66, 3.69, 10.75], [5.51, 4.15, 4.73], [0.11, 1.72, 11.08], [4.04, 10.28, 0.48], [11.1, 6.17, 11.12], [9.88, 5.81, 4.16], [9.96, 9.3, 3.57], [7.81, 5.68, 6.26], [4.83, 4.95, 7.4], [8.53, 10.18, 9.31], [0.05, 4.1, 1.53], [9.42, 2.18, 1.92], [4.74, 1.92, 10.4], [3.29, 5.87, 5.12], [3.34, 8.79, 5.42], [8.18, 8.21, 5.32], [5.61, 11.08, 3.19], [4.05, 1.84, 4.38], [8.14, 3.44, 4.39], [1.11, 4.27, 10.15], [8.36, 8.17, 7.86], [11.02, 8.66, 8.66], [8.53, 0.73, 11.21], [9.17, 7.56, 10.28], [6.51, 8.12, 10.13], [5.63, 8.6, 7.53], [11.19, 1.68, 6.19], [1.35, 1.7, 2.29], [2.33, 0.41, 6.15], [6.12, 2.68, 2.4], [0.66, 0.03, 8.35], [0.69, 9.33, 5.85], [6.78, 10.98, 7.25], [4.79, 8.43, 2.78], [2.01, 7.09, 9.6], [3.8, 11.13, 8.54], [10.41, 5.71, 8.38], [11.2, 8.71, 0.69], [0.68, 4.71, 6.04], [2.31, 2.27, 8.3]]}}, "density": {"method": "The volume that VASP's r²SCAN gave after the learned potential's quench.", "known_error": "Against 31 measured amorphous metals it was 3% high on average, and its root-mean-square error in a change was 9%.", "g_per_cm3": 6.43}, "resistivity": {"method": "Calculated by the Kubo–Greenwood formula, in r²SCAN without spin, by our plane-wave PAW DFT code, at 500 eV on a shifted 3×3×3 mesh. The formula's delta function is broadened to a half-width of 0.1 eV at 1/e of its height. The conductivity is averaged over the axes. The structure is VASP's relaxed one, with no thermal motion, so the temperature enters only by the Fermi function. Spin–orbit coupling, localisation beyond the cell, and a real sample's impurities, voids and surfaces are left out.", "known_error": "It narrowly missed our bar on 93 measured amorphous metals with under 40% of Mn, Fe and Co. It was about 10% low on average, and the root-mean-square error of the logarithm was 26% (32% among films), against 53% for one constant. By a split made afterwards, the 71 that are based on transition metals give 21% against 28%, with 83% of clearly different pairs in the right order, where our bar is 85%. All ten that measure over 300 µΩ cm came out at 0.4 to 0.7 of that. Only one of the 93 held nitrogen, and none was a boride or phosphide of an early transition metal.", "at_300_k_microohm_cm": 198.0, "at_other_broadenings_microohm_cm": {"0.05 eV": 198.0, "0.2 eV": 187.0, "0.4 eV": 177.0}, "notes_on_the_results": {"cautions": ["Among the checked alloys that were calculated at 100 to 200 µΩ cm, one constant did as well as this method (22%), so a small difference from another such alloy may not be real."]}}, "density_of_states": {"method": "Our sums over the same levels, in r²SCAN without spin, by our plane-wave PAW DFT code, each broadened by exp(−x²/s²) with s = 0.15 eV, and counting both spins.", "known_error": "It wasn't checked against measurements. A measured Sommerfeld coefficient is larger than the bare one, by the electrons' coupling to vibrations and spins.", "at_the_fermi_level_per_ev_and_atom": 0.89}, "run_times": ["r²SCAN ground state and Kubo–Greenwood sums in our DFT code (100 atoms): 398 s on 16 vCPUs (AMD EPYC)."]}